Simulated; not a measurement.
{"formula": "Ca2ScPt3Ge4", "space_group": "P-4m2", "property": "Bader charges", "method": {"name": "r²SCAN, with Bader's analysis of the density", "program": "our DFT code", "known_error": "In our tests on over 100 crystals, our DFT code's and VASP's mean charges of an element differed by 0.01 e in the median, and by about 0.3 e at most, in perchlorates, where our DFT code's match a calculation with all the electrons."}, "notes": ["Sites are numbered by element in the order of the structure's list, and are given only where an element's atoms differ by 0.05 e or more.", "A Bader charge is not an oxidation state: in a salt it's usually smaller, and in an alloy it also counts how the atoms share the space.", "Our own script averages the atoms' charges, and gives any maximum of the density on a bond between two like atoms of a non-metal or metalloid to those atoms.", "Electrons between the atoms, as in an electride, count as an atom's unless the density has a maximum there.", "The values leave out spin–orbit coupling."], "values": {"mean_charges_e": {"Ca": 1.44, "Sc": 1.55, "Pt": -1.31, "Ge": -0.12}, "charges_of_unlike_sites_e": {"Pt1": -1.38, "Pt2": -1.28, "Ge1": 0.44, "Ge2": 0.45, "Ge3": -0.69}, "mean_basin_volumes_Å3": {"Ca": 13.9, "Sc": 11.3, "Pt": 26.2, "Ge": 19.5}}, "structure": {"cell": {"a": 4.216, "c": 11.002}, "sites": [["Ca", "2g", 0, 0.5, 0.2558], ["Sc", "1a", 0, 0, 0], ["Pt", "1b", 0.5, 0.5, 0], ["Pt", "2g", 0, 0.5, 0.6225], ["Ge", "1c", 0.5, 0.5, 0.5], ["Ge", "1d", 0, 0, 0.5], ["Ge", "2g", 0, 0.5, 0.8483]], "relaxed_in": "r²SCAN", "starting_structure": "a calculated one from the Alexandria database"}, "ground_state": {"method": "r²SCAN", "program": "our DFT code", "energy_above_hull_meV_per_atom": 105, "magnetic_order": "none"}, "run_times": {"this_property": ["Our DFT code, r²SCAN single point with Bader charges (10 atoms, 432 k-points): 25 s on 4 vCPUs (AMD EPYC)."]}}